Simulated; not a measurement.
{"formula": "ErTmO2(CN2)", "space_group": "P3m1", "property": "effective masses", "method": {"name": "r²SCAN without spin–orbit coupling or phonons, as the bare bands' conductivity masses, averaged over each edge's carriers at 300 K", "program": "Our DFT code and BoltzTraP2 26.3.1", "known_error": "We have no test with 4f electrons in the core, and in our tests against HSE06 with spin–orbit coupling, r²SCAN's mean masses were 8% off for the electrons of 12 semiconductors and 13% off for the holes of nine, which were mostly too light."}, "notes": ["A carrier's mass is the harmonic mean over directions.", "The distance to the next band is the least at one k-point, among the states within 0.1 eV of the edge.", "Real 4f levels, which are left out, can lie within the gap, and then take the place of a band edge.", "The remaining notes are on the crystal's structure and ground state.", "Er and Tm are calculated as trivalent, with their 4f electrons held in the core, so those moments and levels are left out. Their PAW files are pslibrary's, regenerated with an added f projector that was set by agreement with VASP.", "Tm's empty 4f level may really lie below the conduction band, and narrow the gap.", "The gap in r²SCAN is usually too narrow, unless a real 4f level lies inside it."], "values": {"electron_mass_mₑ": 0.69, "electron_masses_by_direction_mₑ": {"in the ab plane": 0.57, "along c": 1.2}, "electron_density_of_states_mass_mₑ": 0.71, "effective_density_of_conduction_states_at_300_K_per_cm3": 1.5e+19, "conduction_bottom_at": "Γ", "distance_to_the_next_conduction_band_eV": 1.23, "hole_mass_mₑ": 2.9, "hole_masses_by_direction_mₑ": {"in the ab plane": 2.6, "along c": 3.8}, "hole_density_of_states_mass_mₑ": 8.1, "effective_density_of_valence_states_at_300_K_per_cm3": 5.7e+20, "valence_top_at": "Γ", "distance_to_the_next_valence_band_eV": 0.0}, "structure": {"cell": {"a": 3.642, "c": 8.096}, "sites": [["Er", "1a", 0, 0, 0], ["Tm", "1b", "1/3", "2/3", 0.352], ["C", "1c", "2/3", "1/3", 0.6754], ["O", "1a", 0, 0, 0.2797], ["O", "1b", "1/3", "2/3", 0.0748], ["N", "1c", "2/3", "1/3", 0.524], ["N", "1c", "2/3", "1/3", 0.827]], "relaxed_in": "r²SCAN", "starting_structure": "a calculated one from the Open Quantum Materials Database"}, "ground_state": {"method": "r²SCAN", "program": "our DFT code", "energy_above_hull_meV_per_atom": 0, "magnetic_order_without_4f_moments": "none"}, "run_times": {"this_property": ["Our DFT code, r²SCAN single point with band energies, 6 runs (7 atoms, 144 k-points): from 5 s (bands at 1 k-point) to 29 s (bands at 320 k-points) on 4 vCPUs (Intel Xeon), summing to 1.7 min.", "BoltzTraP2, band interpolation and Boltzmann transport (7 atoms, 3 bands, 556 irreducible k-points): 7 s on 4 vCPUs (AMD EPYC).", "Together these used 7.3 vCPU-minutes."]}}